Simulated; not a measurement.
{"formula": "Ba2Bi2O5", "space_group": "P2_1/c", "property": "Seebeck coefficient against doping and temperature", "of": {"carriers": "holes"}, "method": {"name": "Boltzmann equation at a constant relaxation time, on r²SCAN's bands with spin–orbit coupling", "program": "The DFT code and BoltzTraP2 26.3.1", "known_error": "In our only tests with gaps over 1 eV in r²SCAN, on three oxides and TiCoSb, whose gaps reach 2.2 eV, it fell short of all 14 measured coefficients, typically by a third."}, "notes": ["BoltzTraP2 interpolated the bands from 181 k-points that symmetry leaves distinct, and misses further points near the edges by about 1 meV.", "Each mass is that of one parabolic band with as many holes and the same conductivity or Seebeck coefficient.", "The values without an axis are for grains of all orientations side by side. In so low a symmetry the axes are the conductivity's principal ones, which are found anew at each doping and temperature.", "While one sign of carrier conducts, the coefficient depends on how the relaxation time changes with energy, and not on its length. The second set of values has scattering in proportion to the density of states, which in doped crystals missed measurements by more, nearly always falling short, and sometimes had the wrong sign.", "Doping only moves the Fermi level in the static crystal's bands, which is crude at 10²¹ per cm³. Phonon drag and polarons are left out, and whether the crystal can be so doped or so heated isn't calculated.", "The remaining notes are on the crystal's structure and ground state.", "With spin–orbit coupling a gap in r²SCAN is usually too narrow, so it needn't be nearer the real one than the gap without."], "structure": {"cell": {"a": 7.415, "b": 7.545, "c": 6.166, "beta": 100.36}, "sites": [["Ba", "4e", 0.3662, 0.0758, 0.2245], ["Bi", "4e", 0.1295, 0.6199, 0.2298], ["O", "2a", 0, 0, 0], ["O", "4e", 0.3091, 0.7316, 0.961], ["O", "4e", 0.3139, 0.0875, 0.7569]], "relaxed_in": "r²SCAN", "starting_structure": "a calculated one from the Materials Project"}, "values": {"net_doping_per_cm3": [1e+18, 1e+19, 1e+20, 1e+21], "seebeck_coefficient_microvolt_per_K": {"300 K": [580, 384, 205, 88], "600 K": [701, 504, 310, 138], "900 K": [750, 552, 355, 164]}, "seebeck_coefficient_with_scattering_by_density_of_states_microvolt_per_K": {"300 K": [495, 299, 119, 35], "600 K": [608, 410, 219, 72], "900 K": [674, 476, 281, 106]}, "seebeck_coefficient_by_axis_microvolt_per_K": {"best conducting": {"300 K": [586, 390, 212, 85], "600 K": [699, 501, 307, 161], "900 K": [777, 578, 380, 186]}, "second": {"300 K": [570, 377, 224, 102], "600 K": [733, 535, 340, 126], "900 K": [739, 541, 343, 148]}, "third": {"300 K": [584, 383, 168, 52], "600 K": [645, 447, 254, 95], "900 K": [703, 505, 309, 128]}}, "conductivity_over_relaxation_time_1e18_per_ohm_m_s": {"300 K": [0.016, 0.16, 1.5, 12], "600 K": [0.012, 0.12, 1.2, 10], "900 K": [0.0099, 0.099, 0.97, 8.5]}, "conductivity_over_relaxation_time_by_axis_1e18_per_ohm_m_s": {"best conducting": {"300 K": [0.019, 0.19, 1.9, 16], "600 K": [0.016, 0.16, 1.5, 14], "900 K": [0.013, 0.13, 1.3, 12]}, "second": {"300 K": [0.015, 0.15, 1.5, 15], "600 K": [0.014, 0.14, 1.4, 13], "900 K": [0.012, 0.12, 1.2, 10]}, "third": {"300 K": [0.013, 0.13, 1.1, 4.6], "600 K": [0.0072, 0.071, 0.66, 3.9], "900 K": [0.0045, 0.045, 0.43, 3.1]}}, "fermi_level_below_the_valence_band_top_eV": {"300 K": [-0.11, -0.05, 0.02, 0.14], "600 K": [-0.28, -0.17, -0.04, 0.11], "900 K": [-0.49, -0.31, -0.13, 0.07]}, "conductivity_mass_in_electron_masses": {"300 K": [1.8, 1.8, 1.9, 2.4], "600 K": [2.3, 2.3, 2.3, 2.7], "900 K": [2.9, 2.9, 2.9, 3.3]}, "seebeck_mass_in_electron_masses": {"300 K": [2.0, 2.0, 2.2, 3.1], "600 K": [2.5, 2.5, 2.6, 2.7], "900 K": [2.4, 2.4, 2.4, 2.3]}, "highest_power_factor_over_relaxation_time_1e10_W_per_m_K2_s": {"300 K": 9.1, "600 K": 20, "900 K": 23}, "doping_at_that_power_factor_per_cm3": {"300 K": 9e+20, "600 K": 7e+20, "900 K": 8e+20}, "seebeck_coefficient_at_that_power_factor_microvolt_per_K": {"300 K": 94, "600 K": 159, "900 K": 182}, "with_a_coefficient_of_at_least_100_microvolt_per_K": {"highest_power_factor_over_relaxation_time_1e10_W_per_m_K2_s": {"300 K": 9.1}, "doping_at_that_power_factor_per_cm3": {"300 K": 7e+20}, "seebeck_coefficient_at_that_power_factor_microvolt_per_K": {"300 K": 100}}, "gap_of_these_bands_eV": 2.21}, "ground_state": {"method": "r²SCAN", "program": "dft", "energy_above_hull_meV_per_atom": 0, "magnetic_order": "none"}, "notes_on_the_results": {"notes": ["The bands have a gap of 2.21 eV, against a gap of 2.33 eV without spin–orbit coupling.", "Within 0.3 eV of their top, the valence bands have maxima at Γ (one valley), at the zone-boundary point k = (0.5, 0, 0) (one valley, 0.06 eV lower) and at a point near k = (0.21, 0, −0.02) (2 valleys, 0.12 eV lower). Here k is in the reciprocal axes of the conventional cell. Valleys with a barrier of under 15 meV between them count as one.", "The highest power factor is sought among the dopings of 10¹⁷ to 10²¹ per cm³ that give the coefficient the carriers' own sign, and leave the Fermi level within 0.5 eV of the gap. At 300 K its coefficient is under 100 μV/K in size, so the carriers' own conduction of heat would leave a poor thermoelectric.", "The remaining notes are on the crystal's structure and ground state.", "Without spin–orbit coupling, a wide gap in r²SCAN of an oxide of Bi is typically within about 10% of the measured edge of absorption."]}, "run_times": {"this_property": ["r²SCAN+SOC single point with band energies, 3 runs (18 atoms, 36 k-points): from 72 s (bands at 40 k-points) to 8.9 min (bands at 135 k-points) on 16 vCPUs (AMD EPYC), summing to 13 min.", "BoltzTraP2, band interpolation and Boltzmann transport (18 atoms, 9 bands, 181 irreducible k-points): 4 s on 4 vCPUs (Intel Xeon).", "BoltzTraP2, band interpolation and search for valleys (18 atoms, 9 bands, 181 irreducible k-points): 2 s on 4 vCPUs (Intel Xeon).", "Together these used 3.5 vCPU-hours."]}}